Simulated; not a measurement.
{"formula": "PaPu4O10", "space_group": "I4/m", "property": "magnetic ordering temperature, exchange couplings and magnons", "method": {"name": "r²SCAN linear response, with a classical Monte Carlo", "program": "The DFT code and UppASD 6.0.2", "known_error": "Our tests had too few crystals with such spins to give its error, but a weak ferromagnet's temperature can be over ten times too high."}, "notes": ["These values belong to the calculated collinear order, which may well not be the real one, and another order would have others.", "The spins are turned slightly, with all the electrons free to relax, and the energy is mapped on E = −Σ J e·e over pairs of unit vectors, so a positive J favours parallel spins.", "The response is on a k-mesh of 576 points, with 162 empty bands and a smearing of 0.1 eV.", "The response leaves out the U with which the crystal was relaxed.", "The Curie–Weiss temperature is much rougher than an ordering temperature, and can have the wrong sign where couplings compete.", "The remaining notes are on the crystal's structure and ground state.", "Few compounds of Pa have been made, so a missing competing phase is likelier than usual.", "r²SCAN+U can choose the wrong magnetic order, or give one to a crystal that really has none."], "caution": "Some of these results are doubtful; see the notes after them.", "structure": {"cell": {"a": 8.591, "c": 5.413}, "sites": [["Pa", "2a", 0, 0, 0], ["Pu", "8h", 0.1992, 0.4007, 0], ["O", "4d", 0, 0.5, 0.25], ["O", "16i", 0.099, 0.1946, 0.2453]], "relaxed_in": "r²SCAN+U (U = 1 eV on Pu)", "starting_structure": "a calculated one from the Alexandria database"}, "values": {"curie_temperature_K": null}, "ground_state": {"method": "r²SCAN+U", "program": "dft", "energy_above_hull_meV_per_atom": 1, "magnetic_order": "ferromagnetic", "kind_of_order_is_decided_in_this_method": false}, "notes_on_the_results": {"notes": ["Because of the f moments of Pu, none of the figures below is given as a value.", "An oxide or a halide without a gap is often a false metal, whose couplings can be far from the real crystal's.", "In this calculation it is a metal. Its spins are Pu 4.26 μB, with what they induce around them. Spin–orbit coupling is left out, and the functional describes the f moments of Pu badly, so what follows may be far from the truth.", "The chief couplings in meV, each with the first atom's number of such neighbours: Pu–Pu +2.98 to +6.04 (5 at 3.83 Å), +0.99 to +7.26 (4 at 3.85 Å), +0.75 (2 at 5.41 Å), +0.43 (2 at 5.44 Å), +0.14 (0.5 at 5.44 Å), 0.00 (0.5 at 5.44 Å), −0.06 to +0.44 (20 at 6.65 Å).", "All of one atom's couplings add up to: Pu +44.0 meV. The model fades them out between 7 and 14 Å, and each sum is of the faded ones, though the chief couplings are given whole. Pairs that the crystal's symmetry relates have different couplings in this order, which no Heisenberg model on a rigid lattice would give. One cause may be that the order strains the cell, so that the pairs' lengths differ from those listed by up to 0.02 Å. The couplings are therefore averaged for all but the magnons, and then add up to: Pu +44.0 meV.", "In the model this order is stable against every small turn, so no spiral, canting or other order lies lower.", "In a classical Monte Carlo (UppASD) it orders at 135 K, against 170 K in mean field. The Curie–Weiss temperature is +170 K.", "Magnons, by UppASD's linear spin-wave theory without anisotropy: their band is 30 meV wide, and the stiffness D of ħω = Dq² is 62 meV Å², the geometric mean of three principal values that run from 48 to 81. That is an exchange stiffness A of 2.1 pJ/m. The higher magnons would be broadened by the electrons' spin flips.", "The remaining notes are on the crystal's structure and ground state.", "The ground state's moments on plutonium are the spins alone, without the orbital moments that spin–orbit coupling brings. The real moments on plutonium, and their order, may be quite different, or they may vanish.", "The magnetic order is undecided, since the lowest states are too close to rank with confidence.", "An order of the f orbitals strains the crystal by up to 0.3% and shifts atoms by up to 0.02 Å, which is averaged out in the structure that is given.", "The ground state's Fermi level lies about 0.2 eV above a gap of about 0.9 eV, with 1 electron between them for every 15 atoms. r²SCAN puts the filled 5f levels of protactinium too high and the empty ones too low, which can close a gap, and then makes its magnetic order unreliable. Such salts are usually insulators, so the real crystal may well have a gap."]}, "run_times": {"this_property": ["r²SCAN single point (15 atoms, 80 k-points, spin-polarised, light settings): 55 s on 16 vCPUs (Intel Xeon).", "r²SCAN single point with exchange couplings (15 atoms, 576 k-points, spin-polarised): 2.9 h on 32 vCPUs (Intel Xeon).", "UppASD, classical Heisenberg Monte Carlo temperature scan with the model's ground state and spin waves (4 spins and 514 couplings per cell, supercells of some thousands of spins): 24 s on 16 vCPUs (AMD EPYC).", "Together these used 93 vCPU-hours."]}}